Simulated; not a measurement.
{"property": "adsorption energy", "adsorbate": "aniline", "adsorbate_name": "aniline", "adsorbate_formula": "C6H7N", "surface": "W(110), with half a layer of O in threefold hollows (2×1)", "series": ["Adsorption of ammonia and the primary amines, RNH2, on W(110), with half a layer of O in threefold hollows (2×1), changing the group R", "Adsorption of substituted benzenes on W(110), with half a layer of O in threefold hollows (2×1), changing the substituent", "Adsorption of aniline on metals with adsorbed O, changing the metal, with its usual cover of O"], "definition": "The energy of the slab with one adsorbate, less those of the relaxed clean slab and the free adsorbate, so that a negative one means binding. It has no zero-point, thermal or spin–orbit term.", "method": "Plane-wave PAW DFT, with a dipole correction and Gaussian smearing of 0.2 eV, extrapolated to none. r²SCAN+rVV10 relaxed the slabs at a cutoff of 570 eV with a Γ-centred 3×3 mesh. rev-vdW-DF2 and vdW-DF2 each relaxed the lowest structure and its references again, with no search of its own (so a looser form may be lower in it) and with the slab scaled to its own lattice, at 510 eV (570 for vdW-DF2). The free adsorbate is in a box, at Γ with 0.01 eV of smearing, relaxed from a conformer that the learned potential OrbMol chose. The DFT code's cutoffs are the middle of a smooth edge, and its single points have its search for lower electronic states. The slab's runs have no spin.", "slab": "The slab was cut from the bulk crystal, with 4 atomic layers. The lowest 2 are held at the bulk's places. Its cell has 64 W and 8 O, and one adsorbate on one side, which is 0.88 per nm².", "search": "The learned potential PET-MAD with D3 and another learned potential proposed poses from 240 starts and 64 further moves. DFT took a few steps in 10 trials, and went on to relax 5. The search was for the whole molecule, and didn't look for its reactions, whose products may lie much lower. Starts were put in contact, so a barrier may lie between the gas and a structure here.", "known_errors": "This sort of face wasn't checked against measurements. On others r²SCAN+rVV10 mostly bound small adsorbates too strongly, with mean errors of 23% for atoms, radicals and CO on bare metals, 31% for other molecules there and 41% on bare conducting compounds. Against the RPA on its own structures, on Cu, Ru, Mo and TiN, r²SCAN+rVV10 bound molecules more strongly by 0.42 eV on average (44%, in 38 cases), and atoms and radicals by 0.45 eV (12%, in 17). rev-vdW-DF2 did so by 21% and 13%. In 70 random cases, two searches that were at least as thorough as this one differed by over 0.05 eV in five (by up to 1.2 eV, or about 50%), and in a sixth only one of them found a minimum with the molecule whole. So a lower structure is missed in a few per cent or more. In 25 cases, 1.3 to 2 times the area moved the energy by 0.02 eV on average (1%), and 0.19 at most. On ten metallic faces two more held layers moved CO's and O's energies by 0.06 eV on average (2%), and by 0.13 at most.", "adsorption_energy_eV": {"r²SCAN+rVV10": -1.35, "rev-vdW-DF2": -1.19, "vdW-DF2": -0.98}, "agreement": "The 3 functionals agree on the sign. They span 0.37 eV, or 27% of r²SCAN+rVV10's value.", "log10_of_the_desorption_rate_per_s": {"about": "Only an estimate, which takes the binding energy for the barrier. Its prefactor of 1e16 per second is assumed, and could be off by two or three powers of ten. Each 0.1 eV of error in the energy is about another, and r²SCAN+rVV10 mostly binds too strongly, so the true rate is probably higher, and may lie outside the range. A reaction may come first.", "150 °C": {"r²SCAN+rVV10": 0, "range_over_the_functionals": [0, 4]}, "300 °C": {"r²SCAN+rVV10": 4, "range_over_the_functionals": [4, 7]}}, "in_r²SCAN+rVV10": {"geometry": {"about": "A bond here is a distance within 0.4 Å of the sum of two covalent radii, or 0.3 Å with H.", "binding": "Its N is bonded to 1 W of the surface.", "bonds_to_the_surface": {"adsorbate N (which had bonds to 1 C and 2 H) to surface W (which had 1 O among its neighbours)": {"ang": [2.36], "bond_index_ICOBI": [0.33]}}, "height_of_its_lowest_N_over_the_outermost_O_ang": 1.27, "its_most_changed_bonds_free_and_adsorbed_ang": {"C–N": [[1.39, 1.443]], "N–H": [[1.007, 1.019], [1.007, 1.016]]}, "angles_free_and_adsorbed_deg": {"at its bonded N": [[112.3, 115.4, 115.4], [108.3, 110.2, 111.5]]}, "largest_move_in_the_slab_but_for_H_ang": {"W": 0.16}, "shortest_distance_to_its_periodic_images_ang": 6.14}, "parts_of_the_energy_eV": {"straining_the_slab": 0.26, "straining_the_adsorbate": 0.07, "between_its_periodic_images_without_the_slab": 0.0, "joining_the_two_in_those_shapes": -1.68}, "rVV10's_term_within_the_whole_eV": -0.56, "bader_charges_e": {"net_on_the_adsorbate's_atoms": 0.14, "at_its_closest_bonds_before_and_after": {"adsorbate N (which had bonds to 1 C and 2 H)": [-1.15, -1.15], "surface W (which had 1 O among its neighbours)": [0.38, 0.54]}}, "dipole_of_the_free_adsorbate_debye": 1.7, "work_function_clean_and_covered_eV": [5.13, 4.26], "d_band_centre_of_the_clean_site_from_the_fermi_level_eV": {"W": -0.18}, "other_relaxed_structures": [{"binding": "Its N is bonded to 1 W of the surface. It donates 1 hydrogen bond.", "closest_bonds": ["adsorbate N (which had bonds to 1 C and 2 H) to surface W (which had 1 O among its neighbours), 2.35 Å"], "energy_from_the_same_zero_eV": -1.32}], "structure": {"about": "In Å, from the slab's nearest atom, with z along the outward normal.", "cell_ang": [[10.951, 0.0, 0.0], [-3.65, 10.325, 0.0], [0.0, 0.0, 29.0]], "adsorbate": ["N -1.86 -1.33 1.24", "C -2.61 -0.33 1.97", "C -2.04 0.91 2.22", "C -2.81 1.91 2.80", "C -4.13 1.67 3.14", "C -4.68 0.41 2.93", "C -3.92 -0.59 2.34", "H -2.26 -2.25 1.40", "H -0.88 -1.35 1.53", "H -1.01 1.10 1.94", "H -2.37 2.89 2.97", "H -4.74 2.46 3.58", "H -5.71 0.21 3.20", "H -4.36 -1.56 2.14"], "nearest_atoms_of_the_slab": ["O 0.00 0.00 0.00", "W -1.59 -0.96 -1.08", "O -1.01 2.52 -0.05", "O -4.67 -2.68 -0.02", "O 0.78 -2.66 -0.01", "O -5.62 -0.09 -0.05", "W -3.28 -3.61 -1.20", "W -0.65 -3.50 -1.24", "W -4.21 -1.02 -1.19", "W 0.39 1.58 -1.20", "W 1.29 -1.01 -1.19", "W -2.46 1.67 -1.23", "O -3.77 -5.26 -0.03", "O -1.95 5.08 -0.02"]}}, "as_the_other_functionals_relaxed_it": {"rev-vdW-DF2": {"lattice_longer_by_percent": 0.3, "bond_from_its_N_to_W_ang": 2.36}, "vdW-DF2": {"lattice_longer_by_percent": 2.7, "bond_from_its_N_to_W_ang": 2.48}}, "orbital_levels_from_the_vacuum_eV": {"about": "An empty level within 1.2 eV of the vacuum is left out.", "r²SCAN+rVV10": {"free_adsorbate": {"highest_filled": -5.13}}}, "runs_below": "They are those on the slab with its adsorbate, and any that ran out of memory. The references' had like inputs, and are left out with their warnings. The first steps were stopped after six on purpose, which the DFT code can call a failure.", "run_times": ["relaxations with a learned potential, and not DFT (86 atoms): 11 s on one shared H100.", "search for poses with the learned potential PET-MAD-S 1.6.0 and D3 (86 atoms): 1,354 s on 16 vCPUs (AMD EPYC).", "r²SCAN+rVV10 first steps from several poses in the DFT code, 3 runs (86 atoms): 1,219 to 2,563 s each on 8 vCPUs (AMD EPYC).", "r²SCAN+rVV10 relaxation, 5 runs (86 atoms): 287 to 2,215 s each on 8 vCPUs (AMD EPYC, Intel Xeon).", "r²SCAN+rVV10 single point, 5 runs (86 atoms): 256 to 669 s each on 16 vCPUs (AMD EPYC).", "run in the DFT code that needed more memory, 2 runs: 163 to 581 s each on 8 vCPUs (AMD EPYC, Intel Xeon).", "rev-vdW-DF2 relaxation (86 atoms): 967 s on 8 vCPUs (AMD EPYC).", "rev-vdW-DF2 single point (86 atoms): 89 s on 16 vCPUs (AMD EPYC).", "vdW-DF2 relaxation (86 atoms): 358 s on 16 vCPUs (AMD EPYC).", "vdW-DF2 single point (86 atoms): 125 s on 16 vCPUs (AMD EPYC)."]}